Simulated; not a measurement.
{"property": "how strain changes a hop's barrier", "host": "hexagonal La2O3", "formula": "La2O3", "defect": "an interstitial Co", "symbol": "Co_i", "method": "Plane-wave PAW DFT, in a supercell of 120 sites with one k-point away from Γ, Gaussian smearing of 0.01 eV and no symmetry, at 0 K and without vibrations, dispersion or spin–orbit coupling. The starts are the lowest form and the highest saddle of the lowest path for long-range travel that a search with elastic bands had found in r²SCAN, without strain and with an older build. r²SCAN relaxed the atoms to 0.005 eV/Å without strain, and to 0.01 at each strain of the series. The saddle, to twice those forces, came from a minimum-mode search that tested its curvature and order once but not its ends, and was mostly followed by relaxations across that mode and our own Newton steps along it. HSE06 and PBEsol each moved the atoms again, without strain. Each method has its own lattice and elastic constants, and its cutoff's middle is 570 eV in r²SCAN, 510 eV in HSE06 and 510 eV in PBEsol. Each relaxed cell was searched for lower electronic states, with an open shell's net spin held. A strained one starts from the unstrained structure and magnetic order, so another form may come lower under strain. Dipoles come from the stress less the perfect supercell's, averaged over the defect's own symmetry. Charged formation energies have Kumagai and Oba's correction, with r²SCAN's static permittivity and its slope in the strain. Their dipoles take the band edge's own slope, in place of the program's estimated offset. A barrier is a plain difference of energies.", "known_error": "This kind missed its check against measurements. The main methods missed five measured migration volumes, all small, by 93% of their mean size on average. Only one was in a host with a gap, germanium, where r²SCAN has the right sign but over twice the size. No saddle's anisotropy was checked. A migration volume can depend on the supercell's size, mostly in oxides and Ge. In r²SCAN a larger supercell changed 13 of 77 migration volumes by over 10% and 0.5 Å³, with a median of 19% among those. Ten of them were among the 32 in oxides, and two among the five in Ge.", "definitions": "Strain and stress are positive in tension. The conventional cell's a lies along x and its b in the plane of x and y, and tensors are listed as xx, yy, zz, yz, xz and xy. The elastic dipole is minus the formation energy's slope in the strain, with the atoms' chemical potentials fixed. The relaxation volume is that energy's slope in the pressure, where 1 Å³ is 6.24 meV/GPa. It's the crystal's change of volume at a fixed number of sites. An atom's listed neighbours are only its nearest, and may leave out bonds that are over about a tenth longer. A charged defect's values depend on where its electrons go, and have the Fermi level tied to the valence band's top unless they name the conduction band. Where a strain splits either edge, dipoles and slopes take its mean. In this host two valleys of the valence band's top are nearly level, so its slope is a blend of theirs. The barrier is the saddle's energy over the lowest form's, which needn't lie beside it, and leaves out the defect's formation. The migration dipole is the saddle's less the mean over the lowest form's orientations, and a positive migration volume means that pressure raises the barrier. Under biaxial strain the crystal is a film on the named plane with a free face, and under uniaxial stress a bar along the named direction with free sides, both by linear elasticity. Slopes are for the printed orientation under each equivalent plane or direction. The series takes at each sign the one that lowers the energy most, as if the defect could turn, and does so for the form and the saddle separately, so it gives the easiest copy of this hop, which needn't be enough for long-range travel. The barrier's slopes hold only while a strain splits the lowest form's orientations by less than kT.", "notes": ["This charge needn't be the stable one at a given Fermi level.", "Without strain, one such path runs only within one plane, or any equivalent one, and the search found none as low that spreads further.", "All the methods share a supercell and k-point that needn't have the host's symmetry. Where an unpaired electron has nearly equal orbitals to choose from, that can pick one or turn the dipole."], "host_crystal": {"space_group": "P-3m1", "a_b_c_Å": {"r²SCAN": [3.935, 3.935, 6.127], "HSE06": [3.919, 3.919, 6.139], "PBEsol": [3.906, 3.906, 6.041]}, "volume_per_atom_Å3": {"r²SCAN": 16.43, "HSE06": 16.33, "PBEsol": 15.97}, "bulk_modulus_GPa": {"r²SCAN": 116, "HSE06": 117, "PBEsol": 117}, "elastic_constants_in_r²SCAN_GPa": {"C11": 212, "C12": 127, "C13": 85, "C14": 31, "C24": -31, "C33": 134, "C44": 64, "C56": 31, "C66": 43}, "band_gap_eV": {"r²SCAN": 4.23, "HSE06": 5.28, "PBEsol": 3.77}, "gap_under_pressure_meV_per_GPa": {"r²SCAN": 1.8, "HSE06": 5.2, "PBEsol": 2.1}}, "lowest_form": {"charge": 1, "net_spin_μB": 2, "structure_in_r²SCAN": {"point_group_within_0.04_Å": "-3m", "in_words": "One Co lies between the sites, with 6 O at 2.31 Å and 6 La at 2.88 Å. The largest moments, in μB, are 1.85 on Co.", "nearest_atoms_Å": ["Co 0.00 0.00 0.00", "O 0.00 -2.13 -0.89", "O -1.84 1.06 -0.89", "O 1.84 -1.06 0.89", "O 1.84 1.06 -0.89", "O 0.00 2.13 0.89", "O -1.84 -1.06 0.89", "La 2.03 -1.18 -1.67", "La 0.00 2.35 -1.67", "La 2.03 1.18 1.67", "La 0.00 -2.35 1.67", "La -2.03 -1.18 -1.67", "La -2.03 1.18 1.67"]}, "Bader_charges_and_volumes_in_r²SCAN": "Co +0.73 e and 10.7 Å³; the perfect host's La +2.09 e and 18.8 Å³; the perfect host's O -1.39 e and 14.8 Å³", "elastic_dipole_eV": {"r²SCAN": [-0.8, -0.8, 8.3, 0.0, 0.0, 0.0], "HSE06": [0.0, 0.0, 7.8, 0.0, 0.0, 0.0], "PBEsol": [-0.3, -0.3, 7.0, 0.0, 0.0, 0.0]}, "relaxation_volume_Å3": {"r²SCAN": 6.8, "HSE06": 6.5, "PBEsol": 6.1}, "relaxation_volume_with_the_Fermi_level_at_the_conduction_band_Å3": {"r²SCAN": 7.1, "HSE06": 7.4, "PBEsol": 6.5}}, "saddle": {"charge": 1, "net_spin_μB": 2, "structure_in_r²SCAN": {"point_group_within_0.04_Å": "1", "in_words": "One Co lies between the sites, with 2 O at 1.80 to 1.83 Å and 2 La at 2.61 to 2.68 Å. One O has 1 Co at 1.83 Å, 3 La at 2.37 to 2.46 Å and 1 La at 2.96 Å, and lies 0.70 Å from a site of O, which in the perfect crystal has 4 neighbours at a mean 2.39 Å. The host's other largest moves are La by 0.73 Å, La by 0.62 Å, O by 0.49 Å and O by 0.34 Å. The largest moments, in μB, are 1.78 on Co and 0.10 on O.", "nearest_atoms_Å": ["O 0.19 0.43 -0.79", "Co -0.19 -0.43 0.79", "O 0.19 -1.55 2.14", "La -1.76 1.77 -0.86", "La 2.26 1.69 -0.72", "La 0.34 -1.97 -1.33", "La 0.40 0.78 3.03", "O -1.93 -0.75 -2.42", "La 0.28 0.58 -3.74"]}, "Bader_charges_and_volumes_in_r²SCAN": "Co +0.66 e and 14.4 Å³; O -1.32 e and 12.7 Å³", "elastic_dipole_eV": {"r²SCAN": [8.3, 10.2, 18.4, 4.2, 1.6, 0.9], "HSE06": [9.2, 10.9, 18.7, 4.4, 1.3, 0.9], "PBEsol": [8.9, 11.1, 16.5, 3.6, 1.5, 0.8]}, "relaxation_volume_Å3": {"r²SCAN": 20.8, "HSE06": 21.0, "PBEsol": 19.5}, "relaxation_volume_with_the_Fermi_level_at_the_conduction_band_Å3": {"r²SCAN": 21.1, "HSE06": 21.8, "PBEsol": 19.8}}, "hop": {"largest_moves_between_its_ends": "Co by (2.0, 0.0, 0.0) Å", "barrier_eV": {"r²SCAN": 0.97, "HSE06": 1.02, "PBEsol": 0.95}, "migration_dipole_eV": {"r²SCAN": [9.0, 11.0, 10.1, 4.2, 1.6, 0.9], "HSE06": [9.2, 10.9, 10.9, 4.4, 1.3, 0.9], "PBEsol": [9.2, 11.4, 9.4, 3.6, 1.5, 0.8]}, "migration_volume_Å3": {"r²SCAN": 14.0, "HSE06": 14.4, "PBEsol": 13.3}, "slopes_of_the_barrier": {"meV_per_%_of_biaxial_strain": {"(0 0 1)": {"r²SCAN": -71, "HSE06": -69, "PBEsol": -84}}, "meV_per_%_of_strain_under_uniaxial_stress": {"[1 0 0]": {"r²SCAN": 36, "HSE06": 43, "PBEsol": 28}, "[1 1 0]": {"r²SCAN": -40, "HSE06": -42, "PBEsol": -40}, "[0 1 0]": {"r²SCAN": -36, "HSE06": -37, "PBEsol": -37}}}, "classical_rates_with_an_assumed_prefactor_of_1e13_per_s": {"at_400_°C": {"log10_of_hops_per_s": {"r²SCAN": 5.8, "HSE06": 5.4, "PBEsol": 5.9}, "factor_at_1_GPa_of_pressure": {"r²SCAN": 0.22, "HSE06": 0.21, "PBEsol": 0.24}, "range_of_the_methods_in_decades": 0.5}}}, "agreement_of_the_methods": "Each of the defect's volumes and slopes has 3 methods. Of the 9 that aren't close to zero, they agree on every sign, and their range is a median 9% of the largest size.", "series_in_r²SCAN": {"hydrostatic_pressure": {"volume_change_%": [-1.5, 0.0, 1.5], "pressure_GPa": [1.79, 0.0, -1.68], "lowest_form": {"mean_distance_from_Co_to_its_6_nearest_O_Å": [2.302, 2.307, 2.312]}, "saddle": {"mean_distance_from_Co_to_its_2_nearest_O_Å": [1.801, 1.815, 1.829]}, "barrier_eV": [1.123, 0.967, 0.819]}, "biaxial_strain_on_(0 0 1)": {"strain_%": [-2.0, -1.0, 0.0, 1.0, 2.0], "stress_GPa": [-5.02, -2.41, 0.0, 2.2, 4.2], "volume_change_per_unit_strain": 0.73, "lowest_form": {"mean_distance_from_Co_to_its_6_nearest_O_Å": [2.271, 2.289, 2.307, 2.324, 2.341]}, "saddle": {"mean_distance_from_Co_to_its_2_nearest_O_Å": [1.797, 1.805, 1.815, 1.825, 1.835]}, "barrier_eV": [1.092, 1.033, 0.967, 0.89, 0.797]}, "uniaxial_stress_along_[1 0 0]_unless_another_is_named": {"strain_%": [-1.0, 0.0, 1.0], "stress_GPa": [-0.89, 0.0, 0.87], "volume_change_per_unit_strain": 0.14, "lowest_form": {"mean_distance_from_Co_to_its_6_nearest_O_Å": [2.304, 2.307, 2.31]}, "saddle": {"direction": ["[1 0 0]", null, "[1 1 0]"], "mean_distance_from_Co_to_its_2_nearest_O_Å": [1.822, 1.815, 1.822]}, "barrier_eV": [0.931, 0.967, 0.921]}}, "run_times": ["r²SCAN relaxation and search for lower states of the perfect supercell, in the DFT code (120 atoms): 177 s on 8 vCPUs (AMD EPYC).", "r²SCAN relaxation and search for lower states, in the DFT code (121 atoms): 524 s on 8 vCPUs (AMD EPYC).", "r²SCAN relaxations and searches for lower states under strain of the perfect supercell, in the DFT code, 4 runs (120 atoms): 315 to 698 s each on 8 vCPUs (AMD EPYC).", "r²SCAN relaxations and searches for lower states under strain, in the DFT code (121 atoms): 4,053 s on 8 vCPUs (Intel Xeon).", "r²SCAN saddle search and search for lower states, in the DFT code (121 atoms): 11,278 s on 8 vCPUs (Intel Xeon).", "r²SCAN saddle searches and searches for lower states under strain, in the DFT code (121 atoms): 14,199 s on 8 vCPUs (Intel Xeon).", "HSE06 relaxation and search for lower states of the perfect supercell, in the DFT code (120 atoms): 48 s on one H200.", "HSE06 relaxation and search for lower states, in the DFT code (121 atoms): 39 s on one H100.", "HSE06 saddle search and search for lower states, in the DFT code (121 atoms): 82 s on one H100.", "PBEsol relaxation and search for lower states of the perfect supercell, in the DFT code (120 atoms): 154 s on 8 vCPUs (AMD EPYC).", "PBEsol relaxation and search for lower states, in the DFT code (121 atoms): 443 s on 8 vCPUs (AMD EPYC 9755).", "PBEsol saddle search and search for lower states, in the DFT code (121 atoms): 457 s on 8 vCPUs (AMD EPYC 9755)."]}